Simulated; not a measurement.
{"formula": "InGa3O6", "space_group": "Cm", "property": "shifts of the vibrations at Γ with pressure", "method": {"name": "harmonic modes at Γ, from force constants by perturbation theory in r²SCAN, in cells with 2% less and more volume, with the shape and atoms relaxed", "program": "The DFT code, with our own scripts for the modes and their slopes", "known_error": "In our tests on 14 insulators without moments, half of 62 measured slopes, all under 10 cm⁻¹ per GPa, were met within 0.4, and nine in ten within 1.1."}, "notes": ["A Grüneisen parameter is −d ln ν/d ln V, and a slope is that times the frequency over the bulk modulus, both at zero pressure and 0 K.", "In our tests, two codes' Grüneisen parameters differed by up to 0.15 for lines above 170 cm⁻¹, and mostly by up to 0.4 for those from 90 to 150, and none under 90 was compared. For a line near 90 cm⁻¹ that pressure softens fast, they were −5.9 and −4.4.", "Polar modes are taken at their transverse frequencies.", "The cell's angles change too, so the axes' changes needn't add up to the volume's.", "The remaining notes are on the crystal's structure and ground state.", "The gap of an oxide of Zn, Cd, In or tetravalent Sn in r²SCAN is often half the real one."], "caution": "The crystal's structure or ground state is in some doubt; see the notes after the results.", "structure": {"cell": {"a": 11.506, "b": 3.174, "c": 6.763, "beta": 109.02}, "sites": [["In", "2a", 0, 0, 0], ["Ga", "2a", 0.2506, 0, 0.656], ["Ga", "2a", 0.4943, 0, 0.5226], ["Ga", "2a", 0.7876, 0, 0.2452], ["O", "2a", 0.3602, 0, 0.9164], ["O", "2a", 0.3065, 0, 0.4133], ["O", "2a", 0.6669, 0, 0.5822], ["O", "2a", 0.6329, 0, 0.074], ["O", "2a", 0.9572, 0, 0.291], ["O", "2a", 0.9924, 0, 0.6826]], "relaxed_in": "r²SCAN", "starting_structure": "a calculated one from the Alexandria database"}, "values": {"highest_mode_slope_cm-1_per_GPa": 3.7, "highest_mode_gruneisen_parameter": 0.41, "least_gruneisen_parameter_of_modes_from_50_cm-1": null, "modes": [{"frequency_cm-1": 94, "symmetry": "A′", "allowed_in": "Raman and infrared", "gruneisen_parameter": null, "slope_cm-1_per_GPa": null, "kinetic_energy_and_motion": "Ga 50%, O 44%"}, {"frequency_cm-1": 102, "symmetry": "A″", "allowed_in": "Raman and infrared", "gruneisen_parameter": -0.1, "slope_cm-1_per_GPa": -0.1, "kinetic_energy_and_motion": "In 55%, Ga 34%"}, {"frequency_cm-1": 125, "symmetry": "A″", "allowed_in": "Raman and infrared", "gruneisen_parameter": 4.3, "slope_cm-1_per_GPa": 6.3, "kinetic_energy_and_motion": "Ga 75%, O 21%"}, {"frequency_cm-1": 137, "symmetry": "A′", "allowed_in": "Raman and infrared", "gruneisen_parameter": 1.4, "slope_cm-1_per_GPa": 2.2, "kinetic_energy_and_motion": "Ga 40%, O 34%, In 26%"}, {"frequency_cm-1": 146, "symmetry": "A″", "allowed_in": "Raman and infrared", "gruneisen_parameter": -0.9, "slope_cm-1_per_GPa": -1.5, "kinetic_energy_and_motion": "Ga 88%"}, {"frequency_cm-1": 146, "symmetry": "A′", "allowed_in": "Raman and infrared", "gruneisen_parameter": 0.0, "slope_cm-1_per_GPa": 0.0, "kinetic_energy_and_motion": "Ga 69%, O 17%"}, {"frequency_cm-1": 202, "symmetry": "A′", "allowed_in": "Raman and infrared", "gruneisen_parameter": -0.66, "slope_cm-1_per_GPa": -1.6, "kinetic_energy_and_motion": "O 51%, Ga 38%"}, {"frequency_cm-1": 220, "symmetry": "A′", "allowed_in": "Raman and infrared", "gruneisen_parameter": 0.66, "slope_cm-1_per_GPa": 1.7, "kinetic_energy_and_motion": "Ga 42%, O 42%, In 16%"}, {"frequency_cm-1": 235, "symmetry": "A′", "allowed_in": "Raman and infrared", "gruneisen_parameter": 0.97, "slope_cm-1_per_GPa": 2.6, "kinetic_energy_and_motion": "O 36%, In 33%, Ga 31%"}, {"frequency_cm-1": 246, "symmetry": "A″", "allowed_in": "Raman and infrared", "gruneisen_parameter": 2.06, "slope_cm-1_per_GPa": 5.9, "kinetic_energy_and_motion": "O 82%, Ga 17%"}, {"frequency_cm-1": 267, "symmetry": "A′", "allowed_in": "Raman and infrared", "gruneisen_parameter": 0.99, "slope_cm-1_per_GPa": 3.1, "kinetic_energy_and_motion": "O 59%, Ga 39%"}, {"frequency_cm-1": 309, "symmetry": "A′", "allowed_in": "Raman and infrared", "gruneisen_parameter": 1.22, "slope_cm-1_per_GPa": 4.4, "kinetic_energy_and_motion": "O 48%, Ga 30%, In 22%"}, {"frequency_cm-1": 332, "symmetry": "A′", "allowed_in": "Raman and infrared", "gruneisen_parameter": null, "slope_cm-1_per_GPa": null, "kinetic_energy_and_motion": "Ga 65%, O 24%"}, {"frequency_cm-1": 349, "symmetry": "A″", "allowed_in": "Raman and infrared", "gruneisen_parameter": -0.8, "slope_cm-1_per_GPa": -3.3, "kinetic_energy_and_motion": "O 96%"}, {"frequency_cm-1": 375, "symmetry": "A′", "allowed_in": "Raman and infrared", "gruneisen_parameter": 1.22, "slope_cm-1_per_GPa": 5.4, "kinetic_energy_and_motion": "O 69%, Ga 30%"}, {"frequency_cm-1": 397, "symmetry": "A″", "allowed_in": "Raman and infrared", "gruneisen_parameter": 1.17, "slope_cm-1_per_GPa": 5.4, "kinetic_energy_and_motion": "O 88%"}, {"frequency_cm-1": 429, "symmetry": "A′", "allowed_in": "Raman and infrared", "gruneisen_parameter": 1.62, "slope_cm-1_per_GPa": 8.1, "kinetic_energy_and_motion": "O 96%"}, {"frequency_cm-1": 469, "symmetry": "A′", "allowed_in": "Raman and infrared", "gruneisen_parameter": null, "slope_cm-1_per_GPa": null, "kinetic_energy_and_motion": "O 82%, Ga 17%; stretches Ga–O"}, {"frequency_cm-1": 496, "symmetry": "A″", "allowed_in": "Raman and infrared", "gruneisen_parameter": null, "slope_cm-1_per_GPa": null, "kinetic_energy_and_motion": "O 87%; stretches Ga–O"}, {"frequency_cm-1": 525, "symmetry": "A′", "allowed_in": "Raman and infrared", "gruneisen_parameter": 0.43, "slope_cm-1_per_GPa": 2.6, "kinetic_energy_and_motion": "O 88%; stretches Ga–O"}, {"frequency_cm-1": 565, "symmetry": "A″", "allowed_in": "Raman and infrared", "gruneisen_parameter": 0.63, "slope_cm-1_per_GPa": 4.1, "kinetic_energy_and_motion": "O 93%; stretches Ga–O"}, {"frequency_cm-1": 619, "symmetry": "A′", "allowed_in": "Raman and infrared", "gruneisen_parameter": 1.33, "slope_cm-1_per_GPa": 9.6, "kinetic_energy_and_motion": "O 93%; stretches Ga–O"}, {"frequency_cm-1": 644, "symmetry": "A′", "allowed_in": "Raman and infrared", "gruneisen_parameter": 0.17, "slope_cm-1_per_GPa": 1.3, "kinetic_energy_and_motion": "O 93%; stretches Ga–O"}, {"frequency_cm-1": 685, "symmetry": "A″", "allowed_in": "Raman and infrared", "gruneisen_parameter": null, "slope_cm-1_per_GPa": null, "kinetic_energy_and_motion": "O 87%; stretches Ga–O"}, {"frequency_cm-1": 690, "symmetry": "A′", "allowed_in": "Raman and infrared", "gruneisen_parameter": 1.0, "slope_cm-1_per_GPa": 8.1, "kinetic_energy_and_motion": "O 94%; stretches Ga–O"}, {"frequency_cm-1": 710, "symmetry": "A′", "allowed_in": "Raman and infrared", "gruneisen_parameter": null, "slope_cm-1_per_GPa": null, "kinetic_energy_and_motion": "O 94%; stretches Ga–O"}, {"frequency_cm-1": 769, "symmetry": "A′", "allowed_in": "Raman and infrared", "gruneisen_parameter": 0.41, "slope_cm-1_per_GPa": 3.7, "kinetic_energy_and_motion": "O 91%; stretches Ga–O"}], "bulk_modulus_GPa": 86, "percent_change_of_axes_for_1_percent_of_volume": {"a": 0.43, "b": 0.28, "c": 0.5}}, "ground_state": {"method": "r²SCAN", "program": "dft", "energy_above_hull_meV_per_atom": 96, "magnetic_order": "none"}, "notes_on_the_results": {"notes": ["The lines at 94, 332, 469, 496, 685 and 710 cm⁻¹ move too unevenly on the two sides to have a single slope. Squeezing and stretching give Grüneisen parameters of 0.32 and −2.84 at 94 cm⁻¹; −0.04 and 0.43 at 332 cm⁻¹; 0.25 and 0.59 at 469 cm⁻¹; −0.58 and 0.04 at 496 cm⁻¹; −0.08 and 0.42 at 685 cm⁻¹; −0.31 and 0.06 at 710 cm⁻¹. Any other figure for such a line is the mean of the two sides', and counts as no value.", "A separate calculation of its harmonic spectrum, by frozen waves, found no imaginary mode at its own wavevectors.", "The remaining notes are on the crystal's structure and ground state.", "The crystal's relaxation moved far from the starting structure."]}, "run_times": {"this_property": ["r²SCAN relaxation in a fixed cell, 9 runs (10 atoms, 392 k-points): from 13 s (2 steps) to 31 s (5 steps) on 16 vCPUs, summing to 3.2 min.", "r²SCAN DFPT Γ-point phonons with their ground state, 3 runs (10 atoms, 135 k-points): 22 to 28 s each on 16 vCPUs (AMD EPYC), summing to 72 s.", "Together these used 71 vCPU-minutes."]}}